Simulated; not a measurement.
{"material": "amorphous SiO₂/largely crystalline HfO₂ with an oxide layer of 50% Sc and 50% Ta, at 10.9×10¹⁴ cations/cm²", "family": "thinner and thicker dipole layers between amorphous silica and largely crystalline hafnia", "design": {"dopant": "Ta", "codopant": "Sc", "share": 50, "cations": 12}, "added_cations_1e14_per_cm2": {"Sc": 5.44, "Ta": 5.44}, "method": "Learned potentials made this structure. NEP89 quenched the two films, and PET-MAD relaxed them, and then, with every mass set to 25 u, melted the middle of the stack at 5000 K, held it at 3200 K for 4.5 ps, cooled it to 1400 K in 9 ps and then to 100 K, and relaxed it. r²SCAN at 500 eV (PAW, Γ point, dipole correction) then relaxed it for up to 12 steps, towards 0.12 eV/Å. Atoms tagged 0 stayed where the potentials put them, and those tagged 2 moved as one body. The undoped stacks' and crystalline oxides' values were calculated beforehand in the DFT code, with the same PAW files. A threshold shift is the vacuum step of a blank, which is the same stack with a layer of HfO₂, less this stack's. The blank's layer has as many cations as this one. What HSE06 adds to the blank is taken from a blank with eight. No cell was tested for whether bonds still join the silica to the hafnia.", "check_against_measurements": "At this dose the method failed its check. With La, Al and Y, mean shifts from the blank were 0.37 V off, where predicting no shift gives 0.29, though the three came out in the measured order. From the stack with no layer, which wasn't the check's zero, they were 0.20 V off. The measured values were interpolated or scaled from other doses, and the other elements and quantities are unchecked at this one. Measured with Sc alone, in other stacks: −0.05 V for a whole film of its oxide, with fixed charge taken out (Adachi et al., ECS Transactions 11(4), 157, 2007). Measured with Ta alone, in other stacks: about +0.1 V from a cap of unknown dose (Sato et al., VLSI Symposium 2008).", "limits": "There is no silicon channel, gate metal or fixed charge, and the layer was put at the interface by hand. The potentials have no explicit long-range electrostatics. PET-MAD's energies favour large dipoles more than r²SCAN's do, so it probably exaggerates differences between layers. The slab's free faces can set its gap. The melt's height is fixed by an assumed volume for each oxide, which the added thickness mostly repeats.", "note": "This is one small glass. Its step scatters from glass to glass by 0.6 to 1.2 V, depending on the layer, so only the mean of many is a prediction. A state's shares are as the DFT code divides it among the atoms, and another division would give other shares.", "zero_of_the_shifts": "The blank only adds HfO₂ to HfO₂, which should shift nothing, yet its vacuum step lies 0.41 ± 0.05 V from that of the stack with no layer, for an unknown cause. So the zero of these shifts is unsure by about that much, and those from the blank were mostly more negative than the measured ones. This layer's mean shift is negative from the blank and positive from the stack with no layer, so the calculation doesn't show which way it moves a threshold.", "threshold_shift_of_all_cells_V": {"mean": -0.111, "standard_error": 0.075, "cells": 128, "mean_from_the_stack_with_no_layer": 0.299}, "r2SCAN": {"vacuum_step_hafnia_less_silica_eV": -1.981, "slab_gap_eV": 3.788, "highest_filled_state_shares": {"Si": 0.03, "O": 0.94, "Hf": 0.0, "Sc": 0.02, "Ta": 0.01}, "lowest_empty_state_shares": {"Si": 0.0, "O": 0.31, "Hf": 0.03, "Sc": 0.06, "Ta": 0.59}, "threshold_shift_V": 0.158, "largest_force_left_eV_per_angstrom": 0.185, "dopants": {"Sc": {"effective_coordination_number": 4.85, "oxygen_bond_angstrom": 2.072, "share_of_its_oxygens_on_Si": 0.19, "share_of_its_oxygens_on_Hf": 0.52}, "Ta": {"effective_coordination_number": 4.99, "oxygen_bond_angstrom": 1.95, "share_of_its_oxygens_on_Si": 0.19, "share_of_its_oxygens_on_Hf": 0.37}}, "Si_O_Si_bridges": 44, "oxygens_on_one_Si": 8, "O_O_bonds": 0}, "structure_from_the_learned_potentials": {"cell_angstrom": [10.5, 10.5, 31.0], "elements": "Si Si Si O O O O O Si O O O O O O O O O Si O Si O O O Si O O O O O Si O Si O O Si Si O Si Si Si O O O Si O O O Si O O Si O Si Si O O O O O O O O Si O O O Si Si O Si Si Hf O O Hf Hf O Hf O O O O O O Hf O Hf O Hf Hf O O Hf Hf O O O O Hf O O Hf O O O O Hf Hf Hf O Hf O O O O O Hf O O O O O Hf O Hf Hf O Hf O O O Hf O Hf O O O O O Hf O O O Sc Ta Ta O O O Ta O O O O O Ta Sc O Ta Sc Ta O O O Sc O O O O O O O Sc Sc O O O O O", "tags": "101000110010010110110100101010110101100011110110011011010001100101011000122122212221121222221212122211121121112211112121112121221111222221211121111111111111111111111111111111111111", "positions_angstrom": [[6.139, 7.699, 11.366], [5.356, 6.507, 6.08], [5.587, 1.483, 9.416], [4.18, 5.397, 5.919], [1.628, 4.806, 5.847], [1.114, 8.47, 8.014], [4.562, 1.834, 10.652], [5.506, 3.972, 12.166], [8.049, 5.33, 6.292], [6.78, 2.412, 8.745], [0.572, 10.105, 12.652], [6.089, 2.103, 6.228], [2.906, 4.525, 8.143], [2.804, 1.802, 12.705], [0.042, 10.028, 6.215], [8.33, 4.407, 12.34], [5.224, 6.706, 12.252], [6.75, 5.894, 5.487], [3.005, 5.585, 9.396], [6.354, 9.103, 12.151], [1.043, 8.726, 6.422], [9.117, 6.826, 12.702], [2.514, 9.02, 5.863], [9.442, 9.755, 8.548], [0.714, 0.933, 9.703], [4.476, 9.098, 7.766], [5.422, 8.117, 9.984], [7.927, 3.803, 6.8], [3.125, 10.097, 11.601], [8.487, 1.21, 6.997], [8.533, 5.769, 11.53], [2.138, 1.575, 10.073], [0.017, 8.71, 9.172], [0.731, 5.628, 13.057], [3.513, 2.834, 6.206], [3.185, 1.205, 11.238], [9.91, 0.721, 12.266], [0.571, 7.324, 5.761], [4.574, 1.642, 6.579], [4.758, 7.742, 8.6], [5.824, 2.785, 13.19], [10.168, 1.45, 10.815], [6.493, 0.332, 10.162], [6.253, 1.316, 12.617], [0.358, 5.767, 6.2], [9.097, 5.176, 10.062], [0.833, 9.8, 10.07], [5.62, 6.753, 7.663], [9.351, 6.058, 8.726], [1.823, 5.859, 10.527], [7.364, 6.75, 10.944], [4.083, 9.208, 6.185], [4.307, 5.132, 10.261], [1.922, 6.182, 12.156], [9.804, 0.37, 7.419], [9.749, 7.414, 9.587], [4.896, 7.964, 5.461], [0.142, 5.61, 7.821], [4.504, 1.344, 8.184], [8.472, 10.487, 12.041], [3.204, 5.32, 12.661], [0.369, 1.413, 8.124], [4.37, 0.25, 5.762], [4.6, 5.262, 11.856], [9.456, 5.36, 5.465], [2.039, 7.822, 12.484], [3.315, 7.041, 8.766], [2.065, 9.451, 12.681], [6.897, 0.081, 11.728], [8.207, 6.273, 7.612], [3.06, 4.377, 6.52], [7.349, 2.369, 7.209], [6.429, 7.449, 20.186], [9.876, 5.17, 25.483], [6.379, 7.977, 25.538], [8.133, 10.063, 21.391], [1.13, 9.128, 25.107], [9.878, 10.42, 25.484], [8.127, 3.878, 25.112], [6.35, 3.733, 21.706], [1.128, 7.658, 23.717], [1.126, 5.134, 23.525], [2.877, 5.171, 25.479], [9.786, 1.983, 18.116], [9.366, 4.936, 15.061], [2.878, 1.295, 24.009], [2.867, 3.749, 21.661], [8.13, 9.127, 25.112], [6.375, 2.728, 25.539], [6.377, 1.291, 24.014], [1.127, 3.878, 25.107], [8.125, 2.407, 23.725], [6.27, 6.276, 21.878], [2.879, 6.544, 24.009], [8.121, 4.754, 21.474], [4.636, 10.384, 23.526], [8.089, 0.838, 19.779], [2.879, 7.981, 25.534], [4.633, 5.135, 23.527], [4.628, 3.878, 25.109], [4.636, 3.358, 19.941], [2.899, 6.249, 21.704], [1.138, 9.99, 21.44], [8.128, 7.657, 23.723], [7.954, 1.927, 16.139], [8.841, 7.697, 15.604], [8.127, 5.131, 23.529], [4.908, 6.191, 17.474], [9.805, 7.395, 20.235], [2.924, 2.253, 20.228], [4.63, 7.659, 23.721], [9.876, 1.292, 24.012], [1.077, 8.594, 19.765], [9.974, 6.239, 21.895], [1.113, 6.668, 15.514], [9.847, 8.937, 21.635], [8.127, 10.382, 23.529], [6.348, 2.255, 20.224], [6.377, 5.168, 25.486], [9.869, 0.979, 21.8], [8.114, 6.145, 20.094], [0.917, 6.031, 19.699], [1.126, 10.384, 23.525], [9.852, 2.252, 20.177], [9.881, 7.98, 25.535], [4.627, 9.958, 21.439], [4.631, 9.128, 25.11], [1.126, 2.407, 23.718], [1.144, 4.83, 21.372], [9.663, 7.028, 18.115], [6.428, 0.995, 21.838], [4.703, 8.581, 19.856], [6.379, 6.542, 24.013], [4.628, 2.409, 23.719], [9.877, 6.543, 24.01], [6.378, 10.418, 25.488], [2.879, 10.421, 25.477], [9.921, 3.729, 21.64], [2.876, 2.73, 25.533], [9.516, 9.802, 17.788], [4.634, 4.871, 21.38], [2.802, 0.974, 21.841], [9.878, 2.73, 25.536], [4.431, 1.001, 15.958], [8.83, 3.375, 13.903], [1.056, 9.964, 18.021], [0.975, 6.309, 17.592], [8.123, 8.628, 19.732], [9.837, 1.8, 13.425], [7.185, 9.804, 17.09], [8.269, 8.22, 17.293], [2.643, 9.866, 14.23], [6.896, 3.234, 14.302], [4.866, 6.05, 19.655], [2.025, 2.63, 15.385], [0.772, 4.554, 17.23], [8.151, 0.933, 17.654], [4.367, 0.563, 17.901], [1.143, 3.261, 19.831], [3.111, 1.464, 14.59], [2.958, 7.493, 20.076], [10.026, 6.444, 14.379], [1.092, 0.642, 19.729], [6.309, 1.72, 18.081], [4.368, 7.391, 16.021], [5.95, 2.719, 16.09], [4.59, 2.685, 14.254], [1.038, 8.343, 17.066], [6.699, 7.205, 17.9], [3.014, 9.605, 17.697], [2.864, 8.942, 21.594], [2.961, 1.983, 18.182], [5.382, 4.454, 16.8], [1.215, 2.59, 17.304], [2.761, 8.387, 15.913], [4.61, 0.817, 19.953], [1.078, 0.654, 16.654], [8.098, 3.325, 19.953], [6.439, 8.946, 21.652], [2.834, 6.554, 18.008]]}, "structure_after_r2SCAN": {"cell_angstrom": [10.5, 10.5, 31.0], "elements": "Si Si Si O O O O O Si O O O O O O O O O Si O Si O O O Si O O O O O Si O Si O O Si Si O Si Si Si O O O Si O O O Si O O Si O Si Si O O O O O O O O Si O O O Si Si O Si Si Hf O O Hf Hf O Hf O O O O O O Hf O Hf O Hf Hf O O Hf Hf O O O O Hf O O Hf O O O O Hf Hf Hf O Hf O O O O O Hf O O O O O Hf O Hf Hf O Hf O O O Hf O Hf O O O O O Hf O O O Sc Ta Ta O O O Ta O O O O O Ta Sc O Ta Sc Ta O O O Sc O O O O O O O Sc Sc O O O O O", "tags": "101000110010010110110100101010110101100011110110011011010001100101011000122122212221121222221212122211121121112211112121112121221111222221211121111111111111111111111111111111111111", "positions_angstrom": [[6.203, 7.578, 11.328], [5.356, 6.507, 6.08], [5.636, 1.397, 9.378], [4.18, 5.397, 5.919], [1.628, 4.806, 5.847], [1.114, 8.47, 8.014], [4.68, 1.64, 10.714], [5.592, 3.89, 12.006], [8.049, 5.33, 6.292], [6.78, 2.412, 8.745], [0.699, 9.863, 12.59], [6.089, 2.103, 6.228], [2.906, 4.525, 8.143], [2.686, 1.52, 12.609], [0.042, 10.028, 6.215], [8.407, 4.108, 12.211], [5.254, 6.651, 12.265], [6.75, 5.894, 5.487], [3.06, 5.568, 9.363], [6.562, 9.004, 12.034], [1.043, 8.726, 6.422], [9.106, 6.572, 12.57], [2.514, 9.02, 5.863], [9.442, 9.755, 8.548], [0.812, 0.924, 9.663], [4.476, 9.098, 7.766], [5.456, 8.047, 9.982], [7.927, 3.803, 6.8], [3.214, 9.878, 11.442], [8.487, 1.21, 6.997], [8.509, 5.502, 11.436], [2.314, 1.43, 9.922], [0.017, 8.71, 9.172], [0.758, 5.371, 12.873], [3.513, 2.834, 6.206], [3.245, 1.003, 11.163], [10.08, 0.508, 12.181], [0.571, 7.324, 5.761], [4.574, 1.642, 6.579], [4.758, 7.742, 8.6], [5.966, 2.623, 12.912], [10.428, 1.476, 10.894], [6.582, 0.187, 9.968], [6.748, 1.301, 12.344], [0.358, 5.767, 6.2], [9.137, 5.063, 9.972], [0.848, 9.79, 10.05], [5.62, 6.753, 7.663], [9.351, 6.058, 8.726], [1.857, 5.715, 10.457], [7.311, 6.488, 10.887], [4.083, 9.208, 6.185], [4.395, 5.159, 10.196], [1.984, 5.976, 12.069], [9.804, 0.37, 7.419], [9.746, 7.405, 9.595], [4.896, 7.964, 5.461], [0.142, 5.61, 7.821], [4.504, 1.344, 8.184], [8.729, 10.24, 11.671], [3.279, 5.144, 12.586], [0.369, 1.413, 8.124], [4.37, 0.25, 5.762], [4.684, 5.195, 11.792], [9.456, 5.36, 5.465], [2.12, 7.6, 12.406], [3.315, 7.041, 8.766], [2.191, 9.226, 12.555], [7.143, -0.06, 11.492], [8.207, 6.273, 7.612], [3.06, 4.377, 6.52], [7.349, 2.369, 7.209], [6.662, 7.138, 19.787], [10.115, 4.811, 25.082], [6.618, 7.618, 25.137], [8.374, 9.769, 20.978], [1.368, 8.769, 24.706], [10.117, 10.061, 25.083], [8.366, 3.518, 24.711], [6.604, 3.421, 21.321], [1.367, 7.299, 23.316], [1.365, 4.774, 23.124], [3.116, 4.811, 25.077], [10.07, 1.714, 17.685], [9.394, 4.655, 14.9], [3.117, 0.935, 23.607], [3.108, 3.442, 21.3], [8.369, 8.768, 24.71], [6.614, 2.368, 25.138], [6.616, 0.932, 23.612], [1.366, 3.519, 24.705], [8.364, 2.047, 23.324], [6.509, 5.948, 21.471], [3.118, 6.185, 23.607], [8.373, 4.451, 21.064], [4.875, 10.024, 23.125], [8.355, 0.563, 19.371], [3.118, 7.621, 25.133], [4.872, 4.775, 23.126], [4.867, 3.518, 24.708], [4.88, 3.071, 19.57], [3.149, 5.939, 21.333], [1.364, 9.696, 21.009], [8.367, 7.298, 23.321], [8.123, 1.714, 15.728], [8.989, 7.479, 15.343], [8.366, 4.772, 23.127], [5.109, 5.94, 17.101], [10.072, 7.106, 19.855], [3.181, 1.959, 19.875], [4.869, 7.299, 23.319], [10.114, 0.932, 23.61], [1.304, 8.371, 19.314], [10.208, 5.91, 21.5], [1.217, 6.333, 15.243], [10.081, 8.628, 21.237], [8.366, 10.022, 23.128], [6.597, 1.969, 19.855], [6.616, 4.809, 25.084], [10.104, 0.669, 21.403], [8.369, 5.876, 19.71], [1.232, 5.826, 19.378], [1.365, 10.024, 23.123], [10.105, 1.955, 19.779], [10.12, 7.62, 25.133], [4.87, 9.622, 21.045], [4.87, 8.769, 24.708], [1.364, 2.048, 23.316], [1.393, 4.529, 20.978], [9.917, 6.819, 17.758], [6.7, 0.664, 21.446], [4.944, 8.31, 19.443], [6.618, 6.182, 23.611], [4.867, 2.049, 23.318], [10.116, 6.184, 23.609], [6.617, 10.059, 25.086], [3.118, 10.061, 25.076], [10.168, 3.412, 21.233], [3.115, 2.371, 25.131], [9.758, 9.641, 17.318], [4.869, 4.569, 20.99], [3.015, 0.64, 21.445], [10.117, 2.37, 25.135], [4.57, 0.778, 15.734], [8.834, 3.038, 13.816], [1.291, 9.798, 17.543], [1.179, 6.103, 17.189], [8.372, 8.359, 19.283], [9.868, 1.438, 13.446], [7.357, 9.597, 16.808], [8.451, 8.026, 17.028], [2.844, 9.594, 14.055], [6.869, 3.2, 14.128], [5.058, 5.779, 19.277], [2.352, 2.688, 15.211], [0.906, 4.336, 17.024], [8.377, 0.736, 17.244], [4.655, 0.207, 17.604], [1.403, 2.992, 19.438], [3.12, 1.232, 14.481], [3.155, 7.201, 19.682], [10.05, 6.147, 14.178], [1.271, 0.388, 19.324], [6.544, 1.495, 17.732], [4.694, 7.159, 15.635], [6.009, 2.441, 15.781], [4.738, 2.16, 13.848], [1.238, 8.19, 16.62], [6.912, 6.934, 17.566], [3.243, 9.331, 17.374], [3.089, 8.627, 21.178], [3.212, 1.655, 17.874], [5.424, 4.163, 16.5], [1.501, 2.433, 17.027], [3.066, 8.127, 15.611], [4.873, 0.54, 19.626], [1.571, 0.466, 16.106], [8.347, 3.042, 19.544], [6.698, 8.621, 21.24], [3.057, 6.396, 17.557]]}, "run_times": ["melt and quench of 2 cells with the learned potential PET-MAD, 64 runs (180 atoms): 2,666 to 7,675 s each on 4 vCPUs (AMD EPYC, Intel Xeon).", "r²SCAN relaxation, 128 runs (180 atoms): 144 to 955 s each on 16 vCPUs (AMD EPYC, Intel Xeon).", "HSE06 single point, 4 runs (180 atoms): 532 to 933 s each on 16 vCPUs (AMD EPYC)."]}